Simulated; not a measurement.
{"formula": "MgAg2Ga", "space_group": "P4/mmm", "property": "plasma frequency and Fermi velocity", "method": {"name": "r²SCAN", "program": "The DFT code and BoltzTraP2 26.3.1", "known_error": "In our tests on 28 metals, its plasma frequencies missed the measured ones by 13% in the median and were mostly too high, most of all in the magnets Fe and FeSn, at 1.7 and 2.6 times the measured."}, "notes": ["BoltzTraP2 interpolated the bands from 666 irreducible k-points. The sums over the Fermi surface are at 300 K, without spin–orbit coupling. The plasma frequency is Drude's, unscreened. All electrons are taken to have one mean free path λ, which isn't calculated. Correlations that make electrons heavier are left out."], "caution": "The crystal's structure or ground state is in some doubt; see the notes after the results.", "values": {"plasma_frequency_eV": 8.43, "rms_fermi_velocity_1e5_m_per_s": 12.9, "resistivity_times_mean_free_path_1e-16_ohm_m2": 9.13, "lowest_plasma_frequency_eV": 8.16, "highest_plasma_frequency_eV": 8.96, "resistivity_times_mean_free_path_along_best_axis_1e-16_ohm_m2": 8.4, "resistivity_times_mean_free_path_along_worst_axis_1e-16_ohm_m2": 9.54}, "structure": {"cell": {"a": 4.228, "c": 3.862}, "sites": [["Mg", "1a", 0, 0, 0], ["Ag", "2e", 0, 0.5, 0.5], ["Ga", "1c", 0.5, 0.5, 0]], "relaxed_in": "r²SCAN", "starting_structure": "a calculated one from the Open Quantum Materials Database"}, "ground_state": {"method": "r²SCAN", "program": "dft", "energy_above_hull_meV_per_atom": 26, "magnetic_order": "none"}, "notes_on_the_results": {"notes": ["The plasma frequency is 8.16 eV in the ab plane and 8.96 along c, with a root mean square of 8.43. On their own k-mesh, these sums have 0.28 states per eV and atom at the Fermi level.", "The resistivity times λ is 9.54 × 10⁻¹⁶ Ω m² in the ab plane and 8.40 along c, with a harmonic mean of 9.13.", "The remaining notes are on the crystal's structure and ground state.", "Another structure of this formula, one from the Materials Project in space group Fm-3m, lies 18 meV per atom below the crystal."]}, "run_times": {"this_property": ["r²SCAN single point with band energies, 5 runs (4 atoms, 640 k-points): from 7 s (bands at 115 k-points) to 13 s (bands at 273 k-points) on 4 vCPUs (Intel Xeon), summing to 53 s.", "BoltzTraP2, band interpolation and Boltzmann transport, 3 runs (4 atoms, 3 bands): from 8 s (115 irreducible k-points) to 10 s (666 irreducible k-points) on 4 vCPUs, summing to 28 s.", "Together these used 5.4 vCPU-minutes."]}}